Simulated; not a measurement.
{"material": "amorphous SiO₂/largely crystalline HfO₂ with an oxide layer of 75% Ti and 25% W", "family": "dipole layers between amorphous silica and largely crystalline hafnia", "design": {"dopant": "W", "codopant": "Ti", "share": 75}, "added_cations_1e14_per_cm2": {"Ti": 5.44, "W": 1.81}, "method": "Learned potentials made this structure. NEP89 quenched the two films, and PET-MAD relaxed them, and then, with every mass set to 25 u, melted the middle of the stack at 5000 K, held it at 3200 K for 4.5 ps, cooled it to 1400 K in 9 ps and then to 100 K, and relaxed it. r²SCAN at 500 eV (PAW, Γ point, dipole correction) then relaxed it for up to 12 steps, towards 0.12 eV/Å. Atoms tagged 0 stayed where the potentials put them, and those tagged 2 moved as one body. The undoped stacks' and crystalline oxides' values were calculated beforehand in the DFT code, with the same PAW files. A threshold shift is the vacuum step of a blank, which is the same stack with a layer of HfO₂, less this stack's.", "check_against_measurements": "This method missed its check: for six elements, differences between mean shifts were 0.32 V off, where 0.25 was allowed and predicting no change gives 0.44. That supports a large change's direction, and not its size. The other quantities are unchecked. Measured with Ti alone, in other stacks: about +0.25 V for 1 nm of its oxide (Maeng et al., Applied Physics Letters 96, 082905, 2010). No measured shift was compared for W.", "limits": "There is no silicon channel, gate metal or fixed charge, and the layer was put at the interface by hand. The potentials have no explicit long-range electrostatics. PET-MAD's energies favour large dipoles more than r²SCAN's do, so it probably exaggerates differences between layers. The slab's free faces can set its gap. The melt's height is fixed by an assumed volume for each oxide, which the added thickness mostly repeats.", "note": "This is one small glass. Its step scatters from glass to glass by 0.6 to 1.2 V, depending on the layer, so only the mean of many is a prediction. A state's shares are as the DFT code divides it among the atoms, and another division would give other shares.", "zero_of_the_shifts": "The blank only adds HfO₂ to HfO₂, which should shift nothing, yet its vacuum step lies 0.26 ± 0.05 V from that of the stack with no layer, for an unknown cause. So the zero of these shifts is unsure by about that much, and those from the blank were mostly more negative than the measured ones. This layer's mean shift is negative from the blank and positive from the stack with no layer, so the calculation doesn't show which way it moves a threshold.", "threshold_shift_of_all_cells_V": {"mean": -0.244, "standard_error": 0.078, "cells": 125, "mean_from_the_stack_with_no_layer": 0.011}, "r2SCAN": {"vacuum_step_hafnia_less_silica_eV": -1.39, "slab_gap_eV": 2.888, "highest_filled_state_shares": {"O": 0.94, "Si": 0.02, "Hf": 0.01, "Ti": 0.03, "W": 0.0}, "lowest_empty_state_shares": {"O": 0.36, "Si": 0.01, "Hf": 0.04, "Ti": 0.08, "W": 0.5}, "threshold_shift_V": -0.228, "largest_force_left_eV_per_angstrom": 0.558, "dopants": {"Ti": {"effective_coordination_number": 4.57, "oxygen_bond_angstrom": 1.88, "share_of_its_oxygens_on_Si": 0.42, "share_of_its_oxygens_on_Hf": 0.5}, "W": {"effective_coordination_number": 4.13, "oxygen_bond_angstrom": 1.793, "share_of_its_oxygens_on_Si": 0.25, "share_of_its_oxygens_on_Hf": 0.25}}, "Si_O_Si_bridges": 40, "oxygens_on_one_Si": 16, "O_O_bonds": 0}, "structure_from_the_learned_potentials": {"cell_angstrom": [10.5, 10.5, 30.0], "elements": "O O O O O O Si Si O Si Si O Si Si O O O Si O O O O O Si O Si O O O O O O Si O O Si Si Si O Si O O O O Si O O O Si O O Si Si Si O Si O O O Si O Si O O O Si O O O Si O O O Hf O Hf O O Hf O O O O O Hf Hf O O O O O O Hf O Hf O O O O Hf O O O O O O Hf Hf Hf Hf O O Hf O O O Hf Hf O O O Hf O O O Hf Hf Hf O Hf O O O Hf Hf O O Hf O O O O O Hf O O O Ti O O O O O O O O Ti W Ti O O W O O O O Ti O Ti Ti", "tags": "01001011010111000000111110000110010111011001010100001110001000111111111121122112221212221211211211112221111212112222212221212222212112111211211111111111111111111111111111", "positions_angstrom": [[6.141, 8.973, 7.65], [9.931, 5.388, 11.129], [9.391, 1.949, 9.41], [10.166, 5.298, 6.604], [0.83, 7.714, 10.185], [6.963, 2.756, 8.763], [8.351, 3.169, 9.494], [9.314, 0.88, 17.75], [1.742, 6.793, 5.832], [4.463, 8.638, 10.777], [8.683, 5.002, 7.21], [8.677, 0.232, 11.444], [8.39, 5.007, 11.45], [2.819, 2.727, 15.642], [5.403, 3.307, 6.805], [3.148, 7.397, 8.009], [1.824, 9.548, 8.333], [3.17, 6.574, 6.604], [3.683, 3.306, 8.783], [4.172, 9.455, 9.4], [5.257, 9.287, 12.102], [9.372, 2.413, 13.99], [0.818, 8.707, 12.72], [3.369, 3.658, 10.413], [5.213, 7.288, 10.41], [0.199, 6.823, 6.355], [8.494, 9.266, 6.926], [4.538, 7.1, 5.876], [6.724, 8.22, 5.355], [3.473, 2.386, 11.423], [1.202, 2.724, 15.363], [7.877, 6.436, 6.989], [0.592, 8.653, 8.92], [1.848, 4.238, 10.638], [10.077, 9.801, 9.404], [9.033, 0.402, 9.889], [1.546, 7.822, 11.624], [4.249, 9.488, 13.495], [7.638, 0.006, 9.165], [8.713, 8.608, 14.517], [5.14, 9.682, 14.824], [3.407, 5.007, 6.856], [8.854, 4.558, 8.784], [1.669, 6.314, 12.2], [5.357, 8.448, 6.293], [8.293, 5.174, 13.062], [4.016, 9.436, 6.635], [3.489, 2.737, 14.152], [8.147, 7.855, 6.144], [7.968, 3.675, 6.525], [6.979, 1.038, 6.817], [7.304, 10.127, 7.638], [2.967, 1.824, 12.869], [5.567, 5.744, 10.244], [3.21, 8.333, 13.867], [4.506, 4.257, 7.772], [0.11, 7.644, 7.756], [5.345, 5.358, 8.685], [3.517, 0.351, 13.074], [3.329, 9.028, 8.084], [9.567, 7.525, 5.376], [6.842, 2.643, 7.153], [8.153, 3.451, 11.065], [1.344, 1.733, 12.945], [2.998, 8.395, 11.308], [0.43, 2.722, 13.878], [4.509, 4.725, 10.953], [10.334, 10.105, 17.556], [7.118, 5.734, 10.757], [0.894, 4.976, 11.757], [3.219, 1.256, 16.397], [0.648, 4.156, 13.121], [10.286, 3.74, 24.643], [5.094, 10.464, 16.617], [6.806, 7.945, 20.884], [10.284, 10.43, 23.118], [5.034, 9.312, 22.83], [6.834, 5.445, 20.971], [5.095, 6.687, 20.596], [5.034, 6.59, 22.631], [5.035, 4.06, 22.821], [6.782, 3.741, 24.64], [3.422, 0.211, 20.989], [8.534, 9.315, 22.825], [5.043, 1.65, 20.49], [6.784, 5.179, 23.111], [10.287, 6.546, 24.583], [10.282, 1.297, 24.595], [6.779, 2.776, 20.802], [1.533, 9.31, 22.826], [10.181, 5.445, 20.392], [0.433, 7.513, 18.435], [1.533, 7.838, 24.215], [1.771, 0.292, 19.024], [3.446, 4.051, 18.725], [8.535, 4.065, 22.829], [3.35, 2.748, 20.553], [7.855, 5.794, 15.933], [5.031, 0.29, 18.909], [6.73, 9.458, 19.512], [5.042, 1.339, 22.634], [8.534, 6.593, 22.628], [3.281, 8.986, 24.645], [6.778, 0.27, 21.014], [10.299, 7.873, 20.998], [3.26, 3.809, 16.747], [6.63, 4.216, 19.351], [1.534, 2.591, 24.22], [8.554, 6.978, 20.494], [5.034, 7.839, 24.218], [2.252, 5.784, 18.63], [5.656, 5.606, 13.995], [10.286, 5.177, 23.112], [3.285, 6.544, 24.587], [1.539, 6.588, 22.629], [10.282, 8.988, 24.642], [3.284, 10.424, 23.117], [0.136, 9.256, 19.497], [6.783, 6.547, 24.586], [6.784, 8.988, 24.643], [8.535, 1.345, 22.634], [1.434, 1.772, 20.481], [1.536, 4.058, 22.825], [2.099, 8.496, 20.113], [3.285, 3.738, 24.642], [3.285, 5.176, 23.112], [8.533, 7.843, 24.213], [5.036, 2.593, 24.216], [3.287, 1.296, 24.586], [8.606, 1.759, 20.503], [1.53, 1.338, 22.637], [1.608, 3.238, 19.016], [1.428, 9.873, 15.388], [6.784, 10.431, 23.119], [10.258, 3.966, 18.911], [10.25, 0.227, 20.925], [10.076, 7.874, 14.816], [8.535, 2.592, 24.22], [9.037, 1.603, 16.394], [3.254, 5.744, 21.014], [6.789, 1.298, 24.594], [8.056, 0.567, 18.785], [4.983, 5.446, 19.04], [1.455, 6.627, 20.399], [6.795, 1.048, 13.382], [10.438, 4.978, 17.241], [5.204, 2.93, 18.784], [1.846, 0.003, 16.96], [6.912, 3.279, 14.89], [6.212, 8.863, 17.592], [10.158, 1.81, 18.802], [5.449, 6.559, 16.559], [1.806, 6.905, 15.7], [3.192, 9.406, 17.461], [7.539, 6.277, 18.578], [7.829, 8.296, 13.185], [7.906, 1.536, 14.879], [7.152, 4.963, 14.467], [3.39, 9.656, 19.435], [10.26, 2.876, 20.958], [8.351, 3.425, 18.909], [6.955, 7.173, 17.022], [7.81, 8.308, 15.848], [8.612, 8.642, 19.289], [6.552, 1.056, 16.181], [4.712, 8.391, 19.693], [1.421, 8.283, 14.464], [8.677, 10.253, 14.317], [1.118, 6.344, 17.219], [7.526, 10.115, 12.694]]}, "structure_after_r2SCAN": {"cell_angstrom": [10.5, 10.5, 30.0], "elements": "O O O O O O Si Si O Si Si O Si Si O O O Si O O O O O Si O Si O O O O O O Si O O Si Si Si O Si O O O O Si O O O Si O O Si Si Si O Si O O O Si O Si O O O Si O O O Si O O O Hf O Hf O O Hf O O O O O Hf Hf O O O O O O Hf O Hf O O O O Hf O O O O O O Hf Hf Hf Hf O O Hf O O O Hf Hf O O O Hf O O O Hf Hf Hf O Hf O O O Hf Hf O O Hf O O O O O Hf O O O Ti O O O O O O O O Ti W Ti O O W O O O O Ti O Ti Ti", "tags": "01001011010111000000111110000110010111011001010100001110001000111111111121122112221212221211211211112221111212112222212221212222212112111211211111111111111111111111111111", "positions_angstrom": [[6.141, 8.973, 7.65], [9.849, 5.477, 11.147], [9.391, 1.949, 9.41], [10.166, 5.298, 6.604], [0.751, 7.725, 10.209], [6.963, 2.756, 8.763], [8.348, 3.181, 9.506], [8.949, 1.486, 17.603], [1.742, 6.793, 5.832], [4.323, 8.659, 10.813], [8.683, 5.002, 7.21], [8.8, 0.274, 11.449], [8.31, 5.083, 11.47], [2.608, 3.027, 15.464], [5.403, 3.307, 6.805], [3.148, 7.397, 8.009], [1.824, 9.548, 8.333], [3.17, 6.574, 6.604], [3.683, 3.306, 8.783], [4.172, 9.455, 9.4], [5.131, 9.282, 12.123], [9.188, 2.456, 13.777], [0.649, 8.465, 12.859], [3.279, 3.647, 10.362], [4.978, 7.242, 10.493], [0.199, 6.823, 6.355], [8.494, 9.266, 6.926], [4.538, 7.1, 5.876], [6.724, 8.22, 5.355], [3.322, 2.346, 11.323], [0.98, 2.782, 15.262], [7.877, 6.436, 6.989], [0.592, 8.653, 8.92], [1.744, 4.224, 10.528], [10.077, 9.801, 9.404], [9.044, 0.408, 9.87], [1.463, 7.795, 11.651], [4.195, 9.609, 13.488], [7.638, 0.006, 9.165], [8.727, 8.733, 14.706], [4.998, 9.809, 14.858], [3.407, 5.007, 6.856], [8.854, 4.558, 8.784], [1.737, 6.261, 12.079], [5.357, 8.448, 6.293], [8.142, 5.333, 13.081], [4.016, 9.436, 6.635], [3.244, 2.969, 13.964], [8.147, 7.855, 6.144], [7.968, 3.675, 6.525], [6.979, 1.038, 6.817], [7.304, 10.127, 7.638], [2.804, 1.887, 12.786], [5.458, 5.739, 10.262], [3.13, 8.455, 13.861], [4.506, 4.257, 7.772], [0.11, 7.644, 7.756], [5.345, 5.358, 8.685], [3.448, 0.473, 13.107], [3.329, 9.028, 8.084], [9.567, 7.525, 5.376], [6.842, 2.643, 7.153], [8.132, 3.516, 11.07], [1.183, 1.718, 12.869], [2.818, 8.585, 11.327], [0.249, 2.747, 13.742], [4.422, 4.679, 10.937], [9.961, 10.708, 17.368], [7.016, 5.772, 10.76], [0.837, 4.991, 11.663], [3.046, 1.608, 16.234], [0.564, 4.176, 13.026], [9.937, 4.386, 24.494], [4.797, 10.841, 16.524], [6.469, 8.51, 20.746], [9.935, 11.076, 22.969], [4.686, 9.958, 22.682], [6.459, 6.012, 20.829], [4.742, 7.24, 20.446], [4.685, 7.236, 22.483], [4.686, 4.706, 22.673], [6.433, 4.387, 24.492], [3.026, 0.861, 20.809], [8.185, 9.962, 22.676], [4.715, 2.229, 20.306], [6.435, 5.825, 22.963], [9.938, 7.192, 24.434], [9.933, 1.943, 24.446], [6.421, 3.346, 20.641], [1.184, 9.956, 22.677], [9.826, 6.035, 20.36], [0.095, 8.108, 18.309], [1.184, 8.484, 24.066], [1.407, 0.787, 18.824], [3.083, 4.551, 18.457], [8.186, 4.711, 22.68], [3.029, 3.402, 20.358], [7.113, 5.865, 15.942], [4.704, 0.815, 18.727], [6.405, 10.014, 19.394], [4.693, 1.985, 22.485], [8.185, 7.239, 22.48], [2.932, 9.632, 24.496], [6.377, 0.842, 20.869], [9.944, 8.482, 20.86], [3.013, 4.199, 16.47], [6.297, 4.769, 19.199], [1.185, 3.237, 24.071], [8.214, 7.546, 20.364], [4.685, 8.486, 24.069], [1.463, 6.032, 18.54], [5.375, 5.834, 13.659], [9.937, 5.823, 22.963], [2.936, 7.19, 24.438], [1.19, 7.234, 22.48], [9.934, 9.634, 24.493], [2.935, 11.071, 22.968], [-0.24, 9.843, 19.357], [6.434, 7.193, 24.437], [6.436, 9.635, 24.495], [8.186, 1.991, 22.485], [1.193, 2.285, 20.294], [1.187, 4.704, 22.676], [1.749, 9.067, 19.979], [2.936, 4.384, 24.493], [2.936, 5.822, 22.963], [8.184, 8.489, 24.065], [4.687, 3.239, 24.067], [2.938, 1.942, 24.438], [8.336, 2.432, 20.346], [1.181, 1.984, 22.488], [1.355, 3.507, 18.626], [1.272, 10.083, 15.293], [6.436, 11.077, 22.97], [10.128, 4.563, 18.806], [9.921, 0.84, 20.77], [10.029, 8.031, 15.306], [8.186, 3.238, 24.072], [8.645, 2.239, 16.261], [2.89, 6.404, 20.861], [6.44, 1.944, 24.445], [7.714, 1.166, 18.671], [4.566, 5.972, 18.901], [1.075, 7.208, 20.261], [6.729, 0.959, 13.279], [9.845, 5.498, 17.066], [4.877, 3.465, 18.582], [1.508, 0.481, 16.775], [6.548, 3.415, 14.461], [5.908, 9.267, 17.48], [9.766, 2.425, 18.641], [4.866, 7.072, 16.371], [1.786, 7.042, 15.759], [2.854, 9.884, 17.37], [7.077, 6.79, 18.46], [8.102, 8.339, 13.255], [7.643, 1.792, 14.734], [6.782, 5.154, 14.309], [3.028, 10.196, 19.286], [10.086, 3.472, 20.764], [8.132, 4.161, 18.99], [6.413, 7.535, 16.887], [7.546, 8.403, 15.755], [8.27, 9.2, 19.143], [6.294, 1.354, 16.01], [4.372, 8.969, 19.603], [1.447, 8.381, 14.547], [8.66, 10.367, 14.459], [0.412, 6.924, 16.95], [7.736, 10.127, 12.742]]}, "run_times": ["melt and quench of 2 cells with the learned potential PET-MAD, 64 runs (170 atoms): 3,708 to 6,446 s each on 4 vCPUs (AMD EPYC).", "r²SCAN relaxation, 128 runs (170 atoms): 111 to 1,023 s each on 16 vCPUs (AMD EPYC, Intel Xeon).", "HSE06 single point, 4 runs (170 atoms): 633 to 946 s each on 16 vCPUs (AMD EPYC, Intel Xeon)."]}